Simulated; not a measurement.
{"film": "amorphous In–Ga–Zn oxide (In:Ga:Zn = 2:1:1)", "defect": "one added H", "method": "Plane-wave PAW DFT in VASP 6.6.1, with the potentials In_d, Ga_d_GW, Zn, O and H, at 450 eV, in a periodic amorphous cell of about 72 metal atoms, made self-consistent at the one k-point (¼, ¼, ¼). Each run begins with a rough one in PBEsol, which in a charged cell gives a BRMIX warning, as it starts from neutral atoms. Every run is a single point at a structure that r²SCAN relaxed in our DFT code, in a cell that a learned potential had quenched. A defect's structure is a minimum from a search about one site. It needn't be the lowest there, nor its charge the stable one. The cell has one defect for about 100 O, and a uniform background cancels any charge. Its O are matched to the perfect film's by the least movement, which also names any vacant site, and a distance from the defect is from the nearest of that site and its H. r²SCAN and LAK are meta-GGAs, and HSE06 is a screened hybrid. A shift is a core electron's binding energy, as XPS sees it, less its element's mean in the perfect cell. An initial-state shift has no hole, and is that of the depth of r²SCAN's 1s level, for the metals too. A shift with the hole comes from the cost in total energy of taking an electron from one atom's O 1s, In 3d, Ga 2p or Zn 2p shell and out of the cell, while the valence electrons relax, without spin, and the atoms and the other core electrons are held. That cost less the 1s level's depth is set against its mean over eight O, or two atoms of that metal, drawn at random from the perfect cell, and the difference is added to the initial-state shift. A defect's cell is aligned with the perfect one on the levels of the half of the atoms that lie furthest from the defect. The atoms described are any hydroxyl's O, the nearest metal to any H on metal and, where electrons are trapped, the nearby metal or pair of metals whose spheres gain most s electrons in r²SCAN. Beside an H, those must also match the metals that hold the electrons in our DFT code. If that leaves no O or no metal, the most changed one is added, which is that within 4 Å whose 1s level the defect moves most, up or down. In, Ga and Zn count as bonded to O within 2.65, 2.35 and 2.5 Å, and to H within 2.45, 2.2 and 2.25, and H to O within 1.3.", "film's_making": "The film is modelled by 8 cubic, periodic and stoichiometric cells of 171 atoms, with no surface and no hydrogen of their own. A learned potential cooled each from a melt, at 10 K/ps from 1,900 to 700 K, at no pressure. r²SCAN relaxed the cells to zero pressure, though a cube keeps a shear stress of about 1 GPa, and aged them: it put a vacancy (neutral, and +2) or a proton at each O, or a hydride beside each metal atom, relaxed, undid that and relaxed again, and kept any form that was over 0.04 eV lower with no O–O or metal–metal bond. A wider search can still find lower ones. A sputtered or ALD film isn't made so, and its structure may differ.", "known_errors": "An initial-state shift can have the wrong sign beside a defect: in our first 450 or so defects, r²SCAN's hole added 0.4 to 1.0 eV at a hydroxyl, and took 0.3 to 1.0 eV from a metal with trapped electrons, 0.2 ± 0.1 from a hydride's metal and 0.1 ± 0.2 from an O beside a vacancy. Beside a charged defect that was alone, with no free carriers, the shifts would be roughly 0.2 eV higher for each positive charge and lower for each negative one, which can be 100% of them, and that isn't added. The few drawn atoms leave the zero of the shifts with a hole unsure by about 0.04 eV, or 8% of a shift of 0.5 eV. In five defects' cells, a cutoff of 600 eV or four k-points moved r²SCAN's shifts by at most 0.01 eV, or 2% of their mean size. Between gases, such shifts were within about 5% of those of PySCF with all electrons, though each metal had only two or three gases. No larger cell was tried, and no second code has repeated a film.", "lab_check": "Against hydroxyls' measured O 1s shifts in eight crystalline hydroxides and oxyhydroxides, r²SCAN's were 14% (0.16 eV) off on average, mostly too small, which passes our bar of 25%. LAK's and HSE06's were 12% off. In amorphous InGaZnO₄, ZnGa₂O₄ and ZnAl₂O₄, seven separations of O 1s from a metal's line, less the same in that metal's own oxide, were 92% (0.23 eV) off in r²SCAN, which misses that bar, though the sources themselves scatter by 0.1 to 0.3 eV. The shifts of metal–metal bonds in GaSe and InSe had the right sign and were 33% too small, but are too few for a test. No shift at a vacancy or a hydride was checked.", "series": "XPS shifts: added H atoms in amorphous In–Ga–Zn oxide (In:Ga:Zn = 2:1:1)", "cell": {"name": "cell 7, site 90", "atoms_with_no_defect": "In36 Ga18 Zn18 O99", "side_Å": 13.11, "film's_density_g/cm³": 6.1}, "charge": "+1", "hydrogen_is": "a hydroxyl", "atoms_within_4_Å_of_the_defect_or_described_below,_by_their_numbers_in_this_cell,_xyz_in_Å": "H 171: 0.00 0.00 0.00; O 109: 0.03 0.91 0.32; In 20: 0.41 0.85 2.42; O 157: -1.37 -2.28 0.04; In 9: -1.83 1.59 -1.31; O 77: 1.11 -1.59 -1.96; O 72: -0.02 1.42 -2.38; O 141: 2.15 -1.74 0.53; In 7: 1.46 2.17 -1.12; O 90: -2.82 -0.01 -0.55; In 19: 0.55 -2.93 0.08; Ga 41: 2.71 -0.96 -1.03; Ga 40: -2.22 -1.59 -1.44; O 145: 2.93 0.77 -1.50; O 99: -1.69 -0.80 -3.03; O 122: 2.42 0.44 2.59; In 8: 0.33 -0.29 -3.59; O 147: 2.46 2.62 0.74; O 142: -0.66 -0.44 3.63; O 164: -1.81 3.32 0.02", "about_this_form": ["A wider search in r²SCAN has since found a lower form at this site and charge."], "atoms": [{"line": "O 1s of atom 109", "is": "a hydroxyl's O", "neighbours_(and_how_many_O_each_metal_has)": "In at 2.13 Å (4 O), In at 2.39 Å (6 O), In at 2.57 Å (6 O); H at 0.968 Å", "from_the_defect_Å": 0.97, "in_the_perfect_film": "In at 2.04 Å (4 O), In at 2.16 Å (5 O), In at 2.17 Å (6 O)", "moved_from_there_Å": 0.24, "initial-state_shift_in_r²SCAN_eV": 1.19, "of_which_the_change_from_the_perfect_film_eV": 1.52, "shift_with_the_hole_eV": {"r²SCAN": 1.88, "LAK": 2.08, "HSE06": 1.94}}, {"line": "In 3d of atom 7", "is": "the most changed metal within 4 Å", "neighbours": "O at 2.07, 2.09, 2.12, 2.15, 2.33 and 2.39 Å; nearest metal In at 3.33 Å", "from_the_defect_Å": 2.85, "in_the_perfect_film": "O at 2.09, 2.13, 2.15, 2.15, 2.17 and 2.36 Å; nearest metal In at 3.11 Å", "moved_from_there_Å": 0.05, "initial-state_shift_in_r²SCAN_eV": -0.13, "of_which_the_change_from_the_perfect_film_eV": 0.36, "shift_with_the_hole_eV": {"r²SCAN": -0.11, "LAK": -0.09, "HSE06": -0.12}}], "other_atoms_within_4_Å": {"columns": "the atom (and its neighbours), its distance from the defect in Å, its initial-state shift in r²SCAN, and the change in that from the perfect film, in eV", "rows": ["In 20 (4 O) 2.60 0.39 0.27", "O 157 (InGaZn) 2.67 0.12 0.10", "In 9 (6 O, was 5 O) 2.75 0.54 0.25", "O 77 (In3Ga) 2.76 0.20 0.02", "O 72 (In3Zn) 2.77 -0.14 0.21", "O 141 (InGaZn) 2.82 0.42 0.03", "O 90 (InGa2) 2.87 0.19 0.00", "In 19 (5 O) 2.98 0.28 0.05", "Ga 41 (4 O) 3.05 0.05 0.02", "Ga 40 (4 O) 3.08 -0.08 0.07", "O 145 (In2Ga) 3.38 -0.25 0.07", "O 99 (In2Ga) 3.56 -0.14 0.11", "O 122 (In2GaZn) 3.58 0.41 0.15", "In 8 (6 O) 3.62 -0.39 0.09", "O 147 (In2Ga) 3.67 0.19 0.17", "O 142 (In4) 3.71 0.06 0.04", "O 164 (In3Zn) 3.79 0.67 0.15"]}, "initial-state_shifts_in_r²SCAN_of_the_cell's_98_O_other_than_a_hydroxyl's": {"mean_change_from_the_perfect_film_of_the_11_within_4_Å_eV": 0.1, "greatest_eV": {"here": 0.93, "at_the_same_sites_in_the_perfect_film": 0.89}, "number_over_+0.8_eV": {"here": 2, "at_the_same_sites_in_the_perfect_film": 2}}, "rough_addition_to_the_shifts_beside_the_defect_if_it_were_alone,_with_no_background_or_free_carriers,_as_a_point_charge_in_the_film's_calculated_static_permittivity_eV": 0.18, "mean_seconds_for_one_hole_on_16_vCPUs,_with_the_last_two_starting_from_r²SCAN's_orbitals": {"the start in PBEsol": 356, "r²SCAN": 536, "LAK": 709, "HSE06": 3374}, "run_times": ["r²SCAN ground state, with core levels and field gradients, in VASP, 2 runs (171 to 172 atoms): 573 to 644 s each on 16 vCPUs (Intel Xeon).", "single points with a core hole in r²SCAN, then LAK, then HSE06, in VASP, 2 runs (172 atoms): 4,686 to 5,267 s each on 16 vCPUs (AMD EPYC).", "LAK ground state, with core levels and field gradients, in VASP (172 atoms): 1,135 s on 16 vCPUs (AMD EPYC).", "HSE06 ground state, with core levels and field gradients, in VASP (172 atoms): 5,550 s on 16 vCPUs (AMD EPYC)."]}